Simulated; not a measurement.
{"formula": "Hf2NbSb", "space_group": "P4/mmm", "property": "surface energy and work function", "of": {"face": "(1 0 0)", "termination": "half a plane of NbSb, with 2 Hf at 1.82 Å beneath it as cut"}, "method": {"name": "r²SCAN on a slab", "program": "dft", "known_error": "In our r²SCAN tests, work functions were 0.2 eV too low on average and up to 0.7 (37 faces of 16 crystals), and five elements' mean surface energies within 21% of measurement; compounds' are untested."}, "notes": ["The surface stress is rough: in our test on one face of a metal, it went from 0.8 to 1.9 N/m with the mesh and the thickness.", "The cut leaves half of one plane on each side, and a face that ends in a whole plane can have very different values.", "The cut breaks 17.6 Hf–Nb (2.99 Å), 17.6 Hf–Sb (3.02 Å) and 8.8 Hf–Hf (3.64 Å) bonds per nm², for the two new faces together.", "The slab is bare and stoichiometric. A learned potential (PET-OMat) chose its cut and starting positions, from which r²SCAN relaxed it. A reconstruction may have been missed, and no other thickness was tried.", "The values leave out spin–orbit coupling."], "structure": {"cell": {"a": 3.636, "c": 6.24}, "sites": [["Hf", "2g", 0, 0, 0.2448], ["Nb", "1c", 0.5, 0.5, 0], ["Sb", "1d", 0.5, 0.5, 0.5]], "relaxed_in": "r²SCAN", "starting_structure": "a calculated one from the Alexandria database", "slab": {"atoms": 32, "thickness_A": 14.5, "surface_cell": {"a": 6.24, "b": 7.27, "gamma": 90.0}}}, "values": {"surface_energy_J_per_m2": 1.92, "work_function_eV": 4.04, "tensile_surface_stress_averaged_over_directions_N_per_m": 1.5, "outer_atoms_move_out_from_slab_middle_A": {"Nb": -0.4, "Sb": 0.02}}, "ground_state": {"method": "r²SCAN", "program": "dft", "energy_above_hull_meV_per_atom": 31, "magnetic_order": "none"}, "notes_on_the_results": {"notes": ["Another cut of this face gives 2.03 J/m², as the mean of its two sides."]}, "run_times": {"this_property": ["The learned potential PET-OMat, first guess at the structure, which DFT may not use (4 atoms): 9 s on 4 vCPUs (AMD EPYC).", "The learned potential PET-OMat, screening and relaxations of candidate slabs, 3 runs (at most 112 atoms): from 26 s (1 face) to 2.0 min (14 faces) on 16 vCPUs (AMD EPYC), summing to 2.9 min.", "r²SCAN relaxation in a fixed cell, 5 runs (cell with vacuum): from 66 s (24 atoms, 64 k-points, 5 steps) to 2.1 min (40 atoms, 30 k-points, 5 steps) on 16 vCPUs (Intel Xeon), summing to 7.5 min.", "r²SCAN single point, 6 runs: from 25 s (8 atoms, 1,296 k-points) to 2.2 min (40 atoms, 60 k-points, cell with vacuum) on 16 vCPUs, summing to 6.7 min.", "r²SCAN single point, 4 runs: from 23 s (8 atoms, 11×11×11 k-mesh) to 72 s (8 atoms, 1,260 k-points) on 4 vCPUs (Intel Xeon), summing to 2.8 min.", "Together these used 4.8 vCPU-hours.", "These runs were for 5 cuts of its faces together."]}}